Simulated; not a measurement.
{"formula": "Sr4CaAl9", "space_group": "R-3m", "property": "electric field gradients and quadrupole couplings", "method": {"name": "r²SCAN", "program": "dft", "known_error": "In our tests on 74 crystals, 83 quadrupole couplings of various elements lay typically 10% from the measured ones, and within 25% four times in five, though small ones can be far off."}, "notes": ["The gradients are for atoms at rest. Vzz is the tensor's principal value of largest size. A coupling is the size of eQVzz/h, for the isotope's tabulated quadrupole moment Q (Stone, IAEA, INDC(NDS)-0833, 2021). A site's number counts its element's sites in the structure's order."], "caution": "Some of these results are doubtful; see the notes after them.", "structure": {"cell": {"a": 5.819, "c": 35.568}, "sites": [["Sr", "6c", 0, 0, 0.1837], ["Sr", "6c", 0, 0, 0.2843], ["Ca", "3a", 0, 0, 0], ["Al", "3b", 0, 0, 0.5], ["Al", "6c", 0, 0, 0.3755], ["Al", "18h", 0.1635, 0.8365, 0.1006]], "relaxed_in": "r²SCAN", "starting_structure": "a calculated one, made by putting other elements into a structure from the Materials Project or the Crystallography Open Database and relaxing it with the learned potential PET-OMat"}, "values": {"sites": {"Sr1": {"Vzz_1e21_V_per_m2": 1.28, "asymmetry": 0.0, "isotope": "87Sr", "quadrupole_coupling_size_MHz": 9.45, "highest_NQR_line_MHz": 1.58}, "Sr2": {"Vzz_1e21_V_per_m2": 0.97, "asymmetry": 0.0, "isotope": "87Sr", "quadrupole_coupling_size_MHz": 7.16, "highest_NQR_line_MHz": 1.19}, "Ca": {"Vzz_1e21_V_per_m2": 0.25, "asymmetry": 0.0, "isotope": "43Ca", "quadrupole_coupling_size_MHz": 0.249, "highest_NQR_line_MHz": 0.053}, "Al1": {"Vzz_1e21_V_per_m2": 0.33, "asymmetry": 0.0, "Vzz_axis": "along c", "isotope": "27Al", "quadrupole_coupling_size_MHz": 1.16, "highest_NQR_line_MHz": 0.347}, "Al2": {"Vzz_1e21_V_per_m2": -0.55, "asymmetry": 0.0, "Vzz_axis": "along c", "isotope": "27Al", "quadrupole_coupling_size_MHz": 1.95, "highest_NQR_line_MHz": 0.584}, "Al3": {"Vzz_1e21_V_per_m2": 1.47, "asymmetry": 0.26, "Vzz_axis": "at 80° to its shortest bond (to Al)", "isotope": "27Al", "quadrupole_coupling_size_MHz": 5.19, "highest_NQR_line_MHz": 1.54}}}, "ground_state": {"method": "r²SCAN", "program": "dft", "energy_above_hull_meV_per_atom": 28, "magnetic_order": "none"}, "notes_on_the_results": {"notes": ["At Al1, a coarser mesh of k-points changes the gradient by 7%.", "By Löwdin's projections, Al1's p orbital along the axis of Vzz holds 0.67 electrons, and the two across it 0.75 each on average; Al2's p orbital along the axis of Vzz holds 0.80 electrons, and the two across it 0.78 each on average; Al3's p orbital along the axis of Vzz holds 0.65 electrons, and the two across it 0.76 each on average. These counts move charge from anions to cations, so they compare only between sites with like neighbours, and to about 0.03 electron. In our tests an imbalance of under 0.2 electron followed the gradient poorly.", "At Sr1, Sr2 and Ca, a coarser mesh of k-points may change the gradient by up to a quarter, or by 0.04 × 10²¹ V/m² where it is small."]}, "run_times": {"this_property": ["r²SCAN single point with electric field gradients, 2 runs (14 atoms): 6 s (338 k-points) and 10 s (722 k-points) on 16 vCPUs (AMD EPYC).", "r²SCAN single point (14 atoms, 338 k-points): 8 s on 16 vCPUs (AMD EPYC).", "Together these used 6.4 vCPU-minutes."]}}